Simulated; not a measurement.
{"formula": "SrCa2Mg9", "space_group": "R-3m", "property": "orbital make-up of the electronic states", "method": {"name": "r²SCAN, with Löwdin's projections of the states", "program": "our DFT code", "known_error": "In our tests on 61 crystals, our DFT code and VASP agreed within 0.05 eV on a centre and 1 point on a share nine times in ten, but another choice of orbitals often changes a share by 10 to 60% of itself, and typically moves a centre by 0.1 eV, or by 0.3 for an early metal's d and 0.7 for a metal's p."}, "notes": ["Our DFT code projects the states on free atoms' orbitals, made orthogonal by Löwdin's method, and our own script averages over energy, so counts and shares are approximate.", "Densities of states are of both spins, and are converged to about 5%, except beside narrow peaks and in dips. Those at the Fermi level are averaged over about 0.1 eV, so beside a steep edge they take in its tail.", "The empty d shells of Sr and Ca are projected on for the shares, and not for the counts.", "The d shells of Sr and Ca are wide enough to take in part of the neighbours' states, so their weight at the Fermi level can be too high."], "caution": "Some of these results are doubtful; see the notes after them.", "structure": {"cell": {"a": 6.231, "c": 30.014}, "sites": [["Sr", "3a", 0, 0, 0], ["Ca", "6c", 0, 0, 0.1438], ["Mg", "3b", 0, 0, 0.5], ["Mg", "6c", 0, 0, 0.3336], ["Mg", "18h", 0.1651, 0.8349, 0.2494]], "relaxed_in": "r²SCAN", "starting_structure": "a calculated one from the Alexandria database"}, "values": {"states_at_the_fermi_level_per_eV_per_atom": 0.61, "mean_states_per_eV_per_atom_in_ranges_from_the_fermi_level": {"−1.5 to 0 eV": 0.51, "−0.3 to 0 eV": 0.62, "0 to 0.3 eV": 0.52, "0 to 1.5 eV": 0.54}, "shares_at_the_fermi_level_percent": {"Ca 3d": 24, "Sr 4d": 15, "the rest": 61}, "states_at_the_fermi_level_per_eV_per_atom_of_its_element": {"Sr 4d": 1.09, "Ca 3d": 0.88}}, "ground_state": {"method": "r²SCAN", "program": "our DFT code", "energy_above_hull_meV_per_atom": 8, "magnetic_order": "none"}, "notes_on_the_results": {"notes": ["This analysis names no shell of its elements.", "Within 1.5 eV of the Fermi level the density of states, per eV and atom and averaged over about 0.1 eV, is highest (0.64) at −0.10 eV. Within 1.5 eV of the Fermi level it is lowest (0.34) at −1.45 eV.", "The rest of the states lies in shells that aren't named, such as most elements' outer s, or in no orbital, as between the atoms. At the Fermi level it is so large that the named shells are a poor description. Most metals' empty p shells aren't projected on, so their neighbours' counts and shares take in part of that weight."]}, "run_times": {"this_property": ["Our DFT code, r²SCAN single point with density of states (12 atoms, 7×7×7 k-mesh, 13×13×13 k-mesh for the density of states): 34 s on 16 vCPUs (AMD EPYC)."]}}